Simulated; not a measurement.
{"formula": "C8H8FNO", "space_group": "Cc", "property": "effective masses", "method": {"name": "r²SCAN+rVV10 without spin–orbit coupling or phonons, as the bare bands' conductivity masses, averaged over each edge's carriers at 300 K", "program": "The DFT code and BoltzTraP2 26.3.1"}, "notes": ["A carrier's mass is the harmonic mean over directions.", "The distance to the next band is the least at one k-point, among the states within 0.1 eV of the edge.", "Values are capped at 50 mₑ. A heavier mass is only rough, and the interpolation's noise can make it far too light.", "Coordinates of k are in the reciprocal axes of the conventional cell.", "The remaining notes are on the crystal's structure and ground state.", "In a crystal of molecules, the gap in r²SCAN+rVV10 was typically 35 to 45% narrower than by G₀W₀ in our tests."], "caution": "Some of these results are doubtful; see the notes after them.", "structure": {"cell": {"a": 4.494, "b": 16.937, "c": 9.427, "beta": 94.32}, "sites": [["C", "4a", 0, 0.012, 0], ["C", "4a", 0.07, 0.3821, 0.0729], ["C", "4a", 0.0653, 0.3518, 0.822], ["C", "4a", 0.172, 0.3973, 0.939], ["C", "4a", 0.2113, 0.0678, 0.9356], ["C", "4a", 0.2627, 0.2216, 0.4709], ["C", "4a", 0.3628, 0.1778, 0.5884], ["C", "4a", 0.3599, 0.208, 0.3373], ["H", "4a", 0.1186, 0.1274, 0.9388], ["H", "4a", 0.1516, 0.417, 0.1635], ["H", "4a", 0.1456, 0.3637, 0.7186], ["H", "4a", 0.2524, 0.0527, 0.8265], ["H", "4a", 0.2796, 0.1902, 0.691], ["H", "4a", 0.2752, 0.2429, 0.2468], ["H", "4a", 0.4206, 0.0683, 1.0022], ["H", "4a", 0.4377, 0.4579, 0.8092], ["O", "4a", 0.4386, 0.481, 0.6249], ["N", "4a", 0.3805, 0.4557, 0.9117], ["F", "4a", 0.0607, 0.2797, 0.4866]], "relaxed_in": "r²SCAN+rVV10", "starting_structure": "a measured one from the Crystallography Open Database"}, "values": {"electron_mass_mₑ": 1.3, "electron_masses_by_direction_mₑ": {"at 2° from the normal to the bc plane": 0.79, "at 2° from c": 1.4, "along b": 3.5}, "electron_density_of_states_mass_mₑ": 1.4, "effective_density_of_conduction_states_at_300_K_per_cm3": 4.4e+19, "conduction_bottom_at": "zone-boundary point k = (0, 1, 0)", "distance_to_the_next_conduction_band_eV": 0.34, "hole_mass_mₑ": 3.5, "hole_masses_by_direction_mₑ": {"along a": 1.2, "normal to the ab plane": "over 50", "along b": "over 50"}, "hole_density_of_states_mass_mₑ": 8.9, "effective_density_of_valence_states_at_300_K_per_cm3": 6.7e+20, "valence_top_at": "zone-boundary point k = (0.5, 0.5, 0)", "distance_to_the_next_valence_band_eV": 0.0}, "ground_state": {"method": "r²SCAN+rVV10", "program": "dft", "energy_above_hull_meV_per_atom": 216, "magnetic_order": "none"}, "notes_on_the_results": {"notes": ["Holes, whose edge lies at the zone-boundary point k = (0.5, 0.5, 0): 1.21 mₑ along a, 56 normal to the ab plane and 260 along b, with a harmonic mean of 3.53. Their density-of-states mass, with all bands and valleys, is 8.91 mₑ. At the edge's own wavevector, the next band lies 0.05 eV lower. Among the states within 0.1 eV of the edge, that vertical distance falls to zero."], "on_the_method": {"known_error": "We have no test on crystals of molecules or on bands as narrow as its holes', whose masses depend strongly on the functional, and whose real carriers often hop as small polarons."}}, "run_times": {"this_property": ["r²SCAN+rVV10 single point with band energies, 5 runs (38 atoms, 45 k-points): from 15 s (bands at 53 k-points) to 39 s (bands at 320 k-points) on 16 vCPUs (AMD EPYC), summing to 2.3 min.", "BoltzTraP2, band interpolation and Boltzmann transport (38 atoms, 4 bands, 453 irreducible k-points): 6 s on 4 vCPUs (AMD EPYC).", "Together these used 37 vCPU-minutes."]}}